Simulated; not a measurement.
{"material": "amorphous SiO₂/largely crystalline HfO₂ with an oxide layer of 50% Ba and 50% P", "family": "dipole layers between amorphous silica and largely crystalline hafnia", "design": {"dopant": "P", "codopant": "Ba", "share": 50}, "added_cations_1e14_per_cm2": {"Ba": 3.63, "P": 3.63}, "method": "Learned potentials made this structure. NEP89 quenched the two films, and PET-MAD relaxed them, and then, with every mass set to 25 u, melted the middle of the stack at 5000 K, held it at 3200 K for 4.5 ps, cooled it to 1400 K in 9 ps and then to 100 K, and relaxed it. r²SCAN at 500 eV (PAW, Γ point, dipole correction) then relaxed it for up to 12 steps, towards 0.12 eV/Å. Atoms tagged 0 stayed where the potentials put them, and those tagged 2 moved as one body. The undoped stacks' and crystalline oxides' values were calculated beforehand in the DFT code, with the same PAW files. A threshold shift is the vacuum step of a blank, which is the same stack with a layer of HfO₂, less this stack's. In trials with P alone, no chain of bonds joined the silica to the hafnia in 3 of 16 cells. The shift of such a cell is that of two separate faces with the oxide between them, and not of a bonded gate stack.", "check_against_measurements": "This method missed its check: for six elements, differences between mean shifts were 0.32 V off, where 0.25 was allowed and predicting no change gives 0.44. That supports a large change's direction, and not its size. The other quantities are unchecked. No measured shift was compared for Ba. No measured shift was compared for P.", "limits": "There is no silicon channel, gate metal or fixed charge, and the layer was put at the interface by hand. The potentials have no explicit long-range electrostatics. PET-MAD's energies favour large dipoles more than r²SCAN's do, so it probably exaggerates differences between layers. The slab's free faces can set its gap. The melt's height is fixed by an assumed volume for each oxide, which the added thickness mostly repeats.", "note": "This is one small glass. Its step scatters from glass to glass by 0.6 to 1.2 V, depending on the layer, so only the mean of many is a prediction. A state's shares are as the DFT code divides it among the atoms, and another division would give other shares.", "zero_of_the_shifts": "The blank only adds HfO₂ to HfO₂, which should shift nothing, yet its vacuum step lies 0.26 ± 0.05 V from that of the stack with no layer, for an unknown cause. So the zero of these shifts is unsure by about that much, and those from the blank were mostly more negative than the measured ones.", "threshold_shift_of_all_cells_V": {"mean": -0.84, "standard_error": 0.082, "cells": 128, "mean_from_the_stack_with_no_layer": -0.575}, "r2SCAN": {"vacuum_step_hafnia_less_silica_eV": -0.929, "slab_gap_eV": 3.428, "highest_filled_state_shares": {"O": 0.95, "Si": 0.0, "Hf": 0.0, "Ba": 0.03, "P": 0.02}, "lowest_empty_state_shares": {"O": 0.39, "Si": 0.0, "Hf": 0.61, "Ba": 0.0, "P": 0.0}, "threshold_shift_V": -0.347, "largest_force_left_eV_per_angstrom": 0.116, "dopants": {"Ba": {"effective_coordination_number": 5.7, "oxygen_bond_angstrom": 2.726, "share_of_its_oxygens_on_Si": 0.33, "share_of_its_oxygens_on_Hf": 0.54}, "P": {"effective_coordination_number": 3.89, "oxygen_bond_angstrom": 1.535, "share_of_its_oxygens_on_Si": 0.19, "share_of_its_oxygens_on_Hf": 0.44}}, "Si_O_Si_bridges": 44, "oxygens_on_one_Si": 8, "O_O_bonds": 0}, "structure_from_the_learned_potentials": {"cell_angstrom": [10.5, 10.5, 30.0], "elements": "O O O O O O Si O Si Si Si O O O O O Si Si Si O O O O O O Si Si Si O O O Si O O O O Si O O O O Si O O O O Si Si O O Si Si O O Si O O O O O Si Si Si Si O O O Si O O O Si O O Hf O O Hf Hf Hf O O O Hf O O O O Hf O O O Hf O O Hf O O O O Hf O Hf O O Hf O O O O O O Hf Hf Hf O Hf Hf O O O Hf Hf O Hf O O O Hf O Hf O O O O O O O O Hf Hf O O Hf O O Ba P O O P O O Ba O Ba O O O P P O O Ba O O", "tags": "0100011001001011101011011001110111101000011011110111000011000001101010102222111211211221221221212221112212222111221111111222111212112121212222111111111111111111111111", "positions_angstrom": [[2.609, 7.785, 8.235], [4.553, 4.468, 18.939], [5.663, 5.964, 8.452], [4.306, 8.141, 6.287], [8.296, 1.01, 6.124], [5.667, 7.634, 11.375], [9.007, 2.364, 11.16], [8.242, 5.737, 7.447], [5.286, 4.387, 8.386], [0.716, 0.819, 15.889], [10.488, 8.053, 6.401], [6.395, 3.799, 7.377], [0.158, 1.801, 14.689], [2.153, 3.563, 5.667], [5.447, 3.723, 9.882], [1.045, 9.732, 9.649], [0.851, 5.878, 11.008], [8.825, 5.439, 5.961], [1.267, 8.209, 9.048], [3.838, 4.085, 7.724], [2.118, 2.837, 13.146], [1.308, 7.315, 10.396], [0.274, 1.742, 5.957], [6.997, 9.587, 10.012], [3.027, 0.499, 12.391], [6.728, 1.001, 6.454], [0.624, 3.317, 6.201], [0.841, 5.994, 13.896], [7.703, 7.046, 9.699], [9.601, 0.844, 10.773], [6.477, 1.127, 8.082], [5.946, 0.061, 9.227], [0.47, 4.471, 14.266], [5.308, 1.055, 10.318], [4.633, 2.699, 12.135], [6.797, 8.0, 7.471], [0.508, 3.403, 9.323], [1.538, 8.068, 5.883], [9.853, 0.628, 8.151], [2.889, 5.972, 6.212], [6.051, 10.086, 6.03], [8.895, 6.647, 12.457], [1.162, 1.922, 9.578], [4.785, 4.361, 5.307], [9.774, 5.9, 11.284], [1.274, 4.608, 10.113], [0.552, 2.967, 13.623], [0.17, 0.618, 9.541], [9.567, 6.902, 5.663], [9.478, 3.298, 9.892], [3.477, 1.873, 13.0], [7.042, 8.112, 10.785], [9.976, 4.324, 5.631], [4.895, 9.647, 8.352], [7.15, 6.618, 8.264], [6.222, 2.207, 5.47], [1.666, 5.896, 12.436], [1.78, 6.942, 14.795], [7.487, 4.775, 5.198], [0.604, 3.731, 7.756], [3.409, 4.463, 6.19], [5.507, 8.925, 7.033], [6.265, 3.812, 5.756], [5.737, 2.485, 10.936], [10.038, 6.953, 13.599], [0.049, 7.833, 8.053], [4.123, 1.693, 14.553], [2.859, 7.511, 6.652], [9.907, 2.836, 12.446], [9.984, 9.557, 6.052], [7.37, 2.436, 11.306], [9.77, 0.587, 6.544], [8.843, 3.647, 22.788], [1.85, 8.898, 22.795], [7.093, 10.312, 23.273], [3.593, 1.252, 24.802], [0.009, 9.938, 21.034], [4.112, 0.761, 19.169], [10.398, 0.811, 19.252], [5.345, 2.399, 24.376], [0.442, 6.263, 17.166], [2.858, 7.895, 17.597], [3.599, 8.943, 24.753], [1.224, 7.922, 16.514], [7.062, 7.469, 21.003], [1.846, 6.176, 22.985], [7.096, 6.503, 24.797], [0.108, 4.837, 21.118], [7.095, 5.062, 23.272], [1.846, 3.648, 22.791], [5.682, 1.957, 19.513], [5.348, 3.645, 22.789], [3.594, 10.311, 23.277], [1.304, 7.507, 19.626], [8.845, 8.896, 22.791], [7.348, 6.213, 19.368], [0.097, 6.502, 24.8], [5.344, 0.924, 22.988], [7.096, 1.253, 24.798], [6.034, 4.19, 13.826], [1.939, 3.705, 20.703], [5.144, 3.434, 16.651], [8.844, 2.4, 24.373], [3.596, 3.694, 24.747], [1.925, 4.928, 19.11], [1.847, 7.647, 24.377], [1.846, 0.926, 22.987], [0.095, 1.254, 24.8], [3.597, 6.501, 24.798], [3.362, 2.336, 20.421], [8.684, 1.926, 19.473], [3.616, 4.84, 21.221], [0.095, 10.313, 23.276], [3.596, 5.062, 23.272], [0.135, 5.963, 19.061], [3.59, 9.828, 15.207], [5.146, 3.481, 20.619], [3.374, 6.482, 19.0], [7.062, 4.526, 20.878], [1.923, 0.056, 19.18], [7.038, 10.005, 21.192], [5.346, 7.648, 24.373], [1.845, 2.399, 24.375], [0.094, 8.944, 24.751], [5.351, 8.584, 20.656], [3.728, 10.181, 21.114], [0.426, 2.371, 20.413], [8.845, 0.923, 22.985], [1.985, 9.086, 20.623], [5.344, 8.896, 22.789], [8.601, 8.835, 20.775], [0.832, 9.79, 15.398], [5.346, 6.174, 22.983], [9.19, 7.126, 19.88], [7.093, 8.945, 24.748], [4.458, 0.844, 17.016], [7.095, 3.696, 24.75], [5.383, 6.95, 19.269], [0.092, 3.695, 24.747], [0.095, 5.063, 23.273], [8.846, 7.648, 24.376], [8.846, 6.175, 22.986], [3.506, 7.683, 20.7], [9.008, 3.502, 20.575], [8.274, 8.049, 11.926], [4.261, 5.837, 17.044], [5.404, 8.254, 16.504], [5.156, 4.664, 17.474], [7.626, 7.851, 17.978], [10.413, 1.127, 17.255], [7.085, 5.118, 14.403], [2.256, 1.343, 16.137], [6.621, 5.083, 17.781], [1.542, 9.27, 12.93], [7.853, 5.567, 12.994], [4.618, 5.819, 12.666], [9.862, 8.611, 17.085], [8.881, 9.802, 18.94], [8.075, 4.456, 15.316], [8.505, 9.06, 17.572], [3.648, 0.746, 15.719], [7.727, 9.984, 16.68], [6.432, 6.442, 14.839], [7.525, 2.4, 16.939], [5.176, 9.638, 18.999], [8.952, 4.726, 19.01]]}, "structure_after_r2SCAN": {"cell_angstrom": [10.5, 10.5, 30.0], "elements": "O O O O O O Si O Si Si Si O O O O O Si Si Si O O O O O O Si Si Si O O O Si O O O O Si O O O O Si O O O O Si Si O O Si Si O O Si O O O O O Si Si Si Si O O O Si O O O Si O O Hf O O Hf Hf Hf O O O Hf O O O O Hf O O O Hf O O Hf O O O O Hf O Hf O O Hf O O O O O O Hf Hf Hf O Hf Hf O O O Hf Hf O Hf O O O Hf O Hf O O O O O O O O Hf Hf O O Hf O O Ba P O O P O O Ba O Ba O O O P P O O Ba O O", "tags": "0100011001001011101011011001110111101000011011110111000011000001101010102222111211211221221221212221112212222111221111111222111212112121212222111111111111111111111111", "positions_angstrom": [[2.609, 7.785, 8.235], [4.426, 4.541, 18.702], [5.663, 5.964, 8.452], [4.306, 8.141, 6.287], [8.296, 1.01, 6.124], [5.639, 7.704, 11.374], [8.97, 2.394, 11.103], [8.242, 5.737, 7.447], [5.286, 4.387, 8.386], [0.588, 0.851, 15.702], [10.488, 8.053, 6.401], [6.395, 3.799, 7.377], [0.053, 1.829, 14.506], [2.153, 3.563, 5.667], [5.45, 3.736, 9.867], [1.037, 9.737, 9.639], [0.837, 5.885, 10.979], [8.825, 5.439, 5.961], [1.266, 8.217, 9.044], [3.838, 4.085, 7.724], [2.033, 2.894, 13.004], [1.317, 7.317, 10.38], [0.274, 1.742, 5.957], [7.004, 9.604, 9.994], [2.922, 0.564, 12.202], [6.728, 1.001, 6.454], [0.624, 3.317, 6.201], [0.834, 6.021, 13.864], [7.675, 7.048, 9.705], [9.594, 0.874, 10.769], [6.477, 1.127, 8.082], [5.942, 0.064, 9.225], [0.466, 4.505, 14.258], [5.286, 1.058, 10.301], [4.549, 2.742, 12.039], [6.797, 8.0, 7.471], [0.492, 3.4, 9.315], [1.538, 8.068, 5.883], [9.853, 0.628, 8.151], [2.889, 5.972, 6.212], [6.051, 10.086, 6.03], [8.889, 6.675, 12.403], [1.156, 1.928, 9.575], [4.785, 4.361, 5.307], [9.761, 5.942, 11.22], [1.254, 4.609, 10.093], [0.487, 3.04, 13.524], [0.163, 0.628, 9.545], [9.567, 6.902, 5.663], [9.439, 3.292, 9.808], [3.366, 1.916, 12.846], [7.027, 8.138, 10.78], [9.976, 4.324, 5.631], [4.895, 9.647, 8.352], [7.15, 6.618, 8.264], [6.222, 2.207, 5.47], [1.64, 5.877, 12.402], [1.795, 7.018, 14.683], [7.487, 4.775, 5.198], [0.604, 3.731, 7.756], [3.409, 4.463, 6.19], [5.507, 8.925, 7.033], [6.265, 3.812, 5.756], [5.708, 2.491, 10.911], [10.022, 6.964, 13.557], [0.049, 7.833, 8.053], [4.012, 1.717, 14.388], [2.859, 7.511, 6.652], [9.842, 2.982, 12.351], [9.984, 9.557, 6.052], [7.34, 2.432, 11.256], [9.77, 0.587, 6.544], [8.697, 3.723, 22.534], [1.704, 8.974, 22.541], [6.948, 10.388, 23.019], [3.448, 1.328, 24.548], [-0.136, 10.003, 20.781], [3.981, 0.818, 18.951], [10.242, 0.865, 19.043], [5.199, 2.475, 24.122], [0.327, 6.34, 16.913], [2.762, 7.986, 17.453], [3.453, 9.019, 24.499], [1.142, 8.015, 16.36], [6.923, 7.527, 20.75], [1.7, 6.252, 22.731], [6.95, 6.578, 24.543], [-0.032, 4.912, 20.864], [6.949, 5.137, 23.018], [1.7, 3.724, 22.537], [5.547, 2.035, 19.271], [5.202, 3.721, 22.535], [3.449, 10.387, 23.023], [1.156, 7.544, 19.41], [8.699, 8.972, 22.537], [7.212, 6.272, 19.111], [-0.049, 6.578, 24.546], [5.198, 1.0, 22.734], [6.95, 1.329, 24.544], [6.083, 4.089, 13.635], [1.794, 3.768, 20.453], [4.985, 3.493, 16.427], [8.698, 2.475, 24.119], [3.451, 3.77, 24.493], [1.782, 4.968, 18.854], [1.702, 7.723, 24.123], [1.7, 1.002, 22.733], [-0.051, 1.33, 24.546], [3.451, 6.576, 24.544], [3.226, 2.41, 20.179], [8.53, 1.985, 19.259], [3.466, 4.931, 20.955], [-0.051, 10.389, 23.022], [3.45, 5.137, 23.017], [-0.006, 6.013, 18.801], [3.439, 9.86, 15.008], [5.003, 3.552, 20.373], [3.248, 6.516, 18.808], [6.918, 4.601, 20.623], [1.775, 0.119, 18.939], [6.898, 10.069, 20.946], [5.2, 7.724, 24.119], [1.7, 2.475, 24.121], [-0.051, 9.02, 24.497], [5.215, 8.648, 20.413], [3.588, 10.253, 20.858], [0.279, 2.449, 20.152], [8.699, 0.999, 22.731], [1.841, 9.141, 20.369], [5.198, 8.972, 22.534], [8.449, 8.886, 20.532], [0.715, 9.829, 15.206], [5.2, 6.249, 22.729], [9.047, 7.182, 19.62], [6.947, 9.021, 24.494], [4.343, 0.867, 16.808], [6.95, 3.772, 24.495], [5.249, 7.028, 19.019], [-0.054, 3.771, 24.492], [-0.051, 5.139, 23.019], [8.7, 7.724, 24.122], [8.7, 6.251, 22.732], [3.37, 7.754, 20.472], [8.868, 3.574, 20.326], [8.268, 8.084, 11.9], [4.092, 5.891, 16.802], [5.288, 8.286, 16.298], [5.006, 4.736, 17.227], [7.51, 7.898, 17.718], [10.265, 1.176, 17.047], [7.059, 5.072, 14.252], [2.131, 1.376, 15.96], [6.47, 5.16, 17.517], [1.603, 9.221, 12.81], [7.838, 5.582, 12.882], [4.604, 5.768, 12.571], [9.779, 8.7, 16.947], [8.681, 9.888, 18.715], [8.053, 4.467, 15.188], [8.386, 9.122, 17.344], [3.512, 0.773, 15.533], [7.63, 10.015, 16.408], [6.298, 6.345, 14.668], [7.376, 2.42, 16.763], [5.072, 9.717, 18.765], [8.814, 4.771, 18.746]]}, "run_times": ["melt and quench of 2 cells with the learned potential PET-MAD, 64 runs (166 atoms): 2,567 to 7,205 s each on 4 vCPUs (AMD EPYC, Intel Xeon).", "r²SCAN relaxation, 128 runs (166 atoms): 124 to 1,775 s each on 16 vCPUs (AMD EPYC, Intel Xeon).", "HSE06 single point, 4 runs (166 atoms): 391 to 830 s each on 16 vCPUs (AMD EPYC)."]}